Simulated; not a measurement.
{"formula": "Zr3SiO8", "space_group": "I-42m", "property": "dielectric response", "method": {"name": "r²SCAN perturbation theory, at 0 K", "program": "dft", "known_error": "In our tests against measurements, in r²SCAN, electronic permittivities under 5, in transition metals' compounds, were typically 10% off (4 crystals), and static ones from 20 to 40 were 16% off (20, mostly measured at room temperature)."}, "notes": ["The indices and the reflectance, at normal incidence, hold well below the gap and above the vibrations, and the polarisability is by Clausius and Mossotti's relation. A single permittivity is a mean over directions, and the single index and the reflectance follow from the mean electronic permittivity. The principal indices are listed lowest first, and the birefringence is their spread.", "Tensors have x along a and y in the plane of a and b, and a Born tensor is that of the atom at its site's listed position, with a row for each direction of the field. An element's sites are numbered in the structure's order.", "The listed frequencies are harmonic, at Γ and transverse, with each degenerate set given once. Stability away from Γ wasn't calculated.", "The static permittivity is for a cell that keeps its shape, so it leaves out any part from a piezoelectric strain.", "The remaining notes are on the crystal's structure and ground state.", "The gap in r²SCAN is typically 20 to 30% too narrow, by our tests."], "values": {"static_permittivity": 21.1, "electronic_permittivity": 4.62, "ionic_permittivity": 16.5, "refractive_index": 2.15, "principal_refractive_indices": [2.102, 2.172, 2.172], "birefringence": 0.069, "reflectance_below_the_gap": 0.133, "electronic_polarisability_Å3_per_formula_unit": 16.8, "static_permittivity_tensor": [[23.7, 0, 0], [0, 23.7, 0], [0, 0, 15.9]], "electronic_permittivity_tensor": [[4.72, 0, 0], [0, 4.72, 0], [0, 0, 4.42]], "born_charges_e": [{"site": "Zr1", "mean": 5.28, "tensor": [[4.82, 0, 0], [0, 4.82, 0], [0, 0, 6.21]]}, {"site": "Zr2", "mean": 5.35, "tensor": [[5.85, -0.1, 0], [0.1, 5.85, 0], [0, 0, 4.36]]}, {"site": "Si", "mean": 3.78, "tensor": [[3.95, 0, 0], [0, 3.95, 0], [0, 0, 3.44]]}, {"site": "O1", "mean": -2.67, "tensor": [[-2.77, 0.91, -0.61], [0.91, -2.77, -0.61], [-0.5, -0.5, -2.45]]}, {"site": "O2", "mean": -2.28, "tensor": [[-2.35, -0.46, 0.14], [-0.46, -2.35, 0.14], [0.15, 0.15, -2.14]]}], "infrared_active_frequencies_cm-1": [137, 242, 244, 269, 302, 306, 337, 365, 500, 512, 548, 575, 577, 816, 847], "permittivity_that_each_adds": [5.28, 2.16, 2.51, 2.05, 0.04, 0.19, 0.1, 0.89, 0.05, 0.09, 0.88, 0.06, 1.85, 0.08, 0.25], "other_optical_frequencies_cm-1": [131, 205, 353, 396, 396, 590, 675, 717, 810], "highest_polar_longitudinal_frequency_cm-1": 926}, "structure": {"cell": {"a": 4.966, "c": 10.455}, "sites": [["Zr", "2a", 0, 0, 0], ["Zr", "4d", 0, 0.5, 0.25], ["Si", "2b", 0, 0, 0.5], ["O", "8i", 0.1893, 0.1893, 0.1613], ["O", "8i", 0.201, 0.201, 0.4161]], "relaxed_in": "r²SCAN", "starting_structure": "a calculated one from the Open Quantum Materials Database"}, "ground_state": {"method": "r²SCAN", "program": "dft", "energy_above_hull_meV_per_atom": 47, "magnetic_order": "none"}, "notes_on_the_results": {"notes": ["Of the 16.5 that the ions add to the mean permittivity, 5.28 comes from the vibration at 137 cm⁻¹ (kinetic energy 60% Zr and 37% O), 2.51 from that at 244 cm⁻¹ (47% O, 36% Zr and 17% Si) and 2.16 from that at 242 cm⁻¹ (58% Zr and 42% O). The polar vibrations' mean frequency, weighted by what each adds and taken over inverse squares, is 201 cm⁻¹.", "The lowest optical vibration's kinetic energy is 89% Zr and 11% O, and the highest one's 64% O and 36% Si."]}, "run_times": {"this_property": ["r²SCAN DFPT Γ-point phonons, permittivity and Born charges with their ground state (12 atoms, 75 k-points, 75-point k-mesh for the density and further k-points of its own for the field's response): 13 s on 16 vCPUs (AMD EPYC)."]}}